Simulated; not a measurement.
{"formula": "LaPd2Ge3", "space_group": "I4/mmm", "property": "optical response and colour of a metal", "method": {"name": "r²SCAN", "program": "dft", "known_error": "In our tests on 21 metals, its reflectance near 633 nm missed the measured one by 4 percentage points in the median, but by 19 to 28 in copper, TiN and AuAl₂, and in an earlier test by 38 in VN."}, "notes": ["The spectrum is that of independent particles, without local fields or spin–orbit coupling. The free electrons' damping isn't calculated, but taken as 0.1 eV. The transitions between bands are smeared by 0.1 eV, and their lifetimes, which would smooth peaks and dips, are left out.", "A reflectance is a flat surface's at normal incidence, and the colour is that of its mirror reflection in daylight. They and ε are means over polarisations. The film is free-standing and has that mean ε, and the sunlight is AM1.5G. The sphere is far smaller than the wavelength, and a value for a range is a mean over photon energy.", "r²SCAN misplaces the f levels of La, so the transitions from or to them are unreliable.", "The lowest plasmon is taken as the first energy at which ε₁ rises through zero with an ε₂ under 2, or under 5 if that zero is sharp. The strongest peak of energy loss can lie far higher. Over 8 eV ε₁ often grazes zero, so the plasmon can be many eV wide, and another zero could have counted. Its energy hasn't been tested against measurement."], "structure": {"cell": {"a": 4.322, "c": 25.375}, "sites": [["La", "4e", 0, 0, 0.15], ["Pd", "4d", 0, 0.5, 0.25], ["Pd", "4e", 0, 0, 0.4023], ["Ge", "4e", 0, 0, 0.3028], ["Ge", "8g", 0, 0.5, 0.0484]], "relaxed_in": "r²SCAN", "starting_structure": "a calculated one from the Alexandria database"}, "values": {"unscreened_plasma_energy_of_free_electrons_eV": 4.28, "least_unscreened_plasma_energy_over_polarisations_eV": 2.68, "polarisation_of_plasmon_and_onset": "across c", "lowest_plasmon_eV": 13.93, "interband_onset_eV": null, "reflectance_percent": {"450 nm": 47, "550 nm": 50, "633 nm": 50, "650 nm": 51}, "permittivity_at_633_nm": {"ε1": -2.2, "ε2": 13}, "interband_ε2": {"0.5 eV": 57, "0.75 eV": 45, "1 eV": 40, "1.25 eV": 26, "1.5 eV": 18, "2 eV": 13, "3 eV": 10, "5 eV": 7.6}, "plasmonic_quality_−ε1/ε2_at_633_nm": 0.16, "colour_CIELAB": {"L*": 76, "a*": -1, "b*": 2, "C*": 2}, "sunlight_absorbed_by_an_opaque_piece_percent": 41, "daylight_through_a_10_nm_film_percent": 31, "width_of_hyperbolic_range_eV": 0.0, "absorption_of_a_small_sphere_in_water_um2_per_um3": {"400 to 700 nm": 19, "700 to 1350 nm": 6.0}, "mean_interband_ε2_from_800_to_2500_nm": 35}, "ground_state": {"method": "r²SCAN", "program": "dft", "energy_above_hull_meV_per_atom": 64, "magnetic_order": "none"}, "notes_on_the_results": {"notes": ["The free electrons' plasma energy is 4.28 eV (4.9 across c and 2.7 along c). The plasmon is given for light polarised across c, where the crystal conducts best. That polarisation's ε₁ first rises through zero at 3.75 eV, but with an ε₂ of 8.0 that is too damped to count as a plasmon. The lowest zero that is sharp, or has little loss, is the plasmon at 13.93 eV.", "For light polarised across c, the ε₂ of the transitions between bands is already over 1 at 0.3 eV, the lowest energy that is looked at, so no onset is given. A clear window, in which it stays under 1 just above the plasmon, is looked for only where the plasmon lies under 5 eV.", "At 633 nm, by axis, ε is −3.4 + 15i across c and 0.16 + 10i along c. Depending on the polarisation, it reflects 54% across c and 43% along c, a contrast of 11 points.", "The absorption of a small sphere of it in water has no strong, clear peak between 0.5 and 5 eV, but rises to 64 μm² per μm³ by 5 eV. The sphere's plasmon needs ε₁ near −3.5 and a small ε₂.", "From 1.95 eV to 3.75 eV, ε₁ is negative for one polarisation and positive for another, and that is the widest of several such stretches. But to count as hyperbolic it has to be larger in size than ε₂ in both, and no such range is 0.05 eV wide. Within that stretch it comes nearest at 2.72 eV, where ε is −3.7 + 12i across c and 4.3 + 10i along c."]}, "run_times": {"this_property": ["r²SCAN single point with independent-particle optics (12 atoms, 256 k-points, 128-point k-mesh for the optics, 205 bands, k·p interpolation between the k-points): 3.1 min on 4 vCPUs (Intel Xeon)."]}}